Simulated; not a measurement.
{"formula": "Pt7Ga", "space_group": "Fm-3m", "property": "Bader charges", "method": {"name": "r²SCAN, with Bader's analysis of the density", "program": "our DFT code", "known_error": "In our tests on over 100 crystals, our DFT code's and VASP's mean charges of an element differed by 0.01 e in the median, and by about 0.3 e at most, in perchlorates, where our DFT code's match a calculation with all the electrons."}, "notes": ["Sites are numbered by element in the order of the structure's list, and are given only where an element's atoms differ by 0.05 e or more.", "A Bader charge is not an oxidation state: in a salt it's usually smaller, and in an alloy it also counts how the atoms share the space.", "Our own script averages the atoms' charges, and gives any maximum of the density on a bond between two like atoms of a non-metal or metalloid to those atoms.", "Electrons between the atoms, as in an electride, count as an atom's unless the density has a maximum there.", "The values leave out spin–orbit coupling."], "structure": {"cell": {"a": 7.855}, "sites": [["Pt", "4a", 0, 0, 0], ["Pt", "24d", 0, 0.25, 0.25], ["Ga", "4b", 0.5, 0.5, 0.5]], "relaxed_in": "r²SCAN", "starting_structure": "a calculated one from the Alexandria database"}, "values": {"mean_charges_e": {"Pt": -0.14, "Ga": 0.98}, "charges_of_unlike_sites_e": {"Pt1": 0.0, "Pt2": -0.16}, "mean_basin_volumes_Å3": {"Pt": 15.8, "Ga": 10.5}}, "ground_state": {"method": "r²SCAN", "program": "our DFT code", "energy_above_hull_meV_per_atom": 14, "magnetic_order": "none"}, "run_times": {"this_property": ["Our DFT code, r²SCAN single point with Bader charges (8 atoms, 9×9×9 k-mesh): 11 s on 4 vCPUs (AMD EPYC)."]}}